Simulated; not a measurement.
{"formula": "Ag5S2F", "space_group": "Cm", "property": "electric field gradients and quadrupole couplings", "method": {"name": "r²SCAN", "program": "dft", "known_error": "In our tests on 74 crystals, 83 quadrupole couplings of various elements lay typically 10% from the measured ones, and within 25% four times in five, though small ones can be far off."}, "notes": ["The gradients are for atoms at rest. Vzz is the tensor's principal value of largest size. A coupling is the size of eQVzz/h, for the isotope's tabulated quadrupole moment Q (Stone, IAEA, INDC(NDS)-0833, 2021). A site's number counts its element's sites in the structure's order.", "The remaining notes are on the crystal's structure and ground state.", "r²SCAN puts Cu's and Ag's filled d levels too high, so such a compound's gap is typically 0.6 to 1.1 eV too narrow, and can close."], "caution": "Some of these results are doubtful; see the notes after them.", "structure": {"cell": {"a": 8.487, "b": 8.921, "c": 3.942, "beta": 107.25}, "sites": [["Ag", "2a", 0, 0, 0], ["Ag", "2a", 0.2872, 0, 0.6087], ["Ag", "2a", 0.6371, 0, 0.8127], ["Ag", "4b", 0.441, 0.2104, 0.2482], ["S", "4b", 0.1516, 0.2246, 0.8354], ["F", "2a", 0.8361, 0, 0.3903]], "relaxed_in": "r²SCAN", "starting_structure": "a calculated one from the Alexandria database"}, "values": {"sites": {"Ag1": {"Vzz_1e21_V_per_m2": 6.86, "asymmetry": 0.03}, "Ag2": {"Vzz_1e21_V_per_m2": 8.06, "asymmetry": 0.53}, "Ag3": {"Vzz_1e21_V_per_m2": -8.97, "asymmetry": 0.9}, "Ag4": {"Vzz_1e21_V_per_m2": -8.95, "asymmetry": 0.83}, "S": {"Vzz_1e21_V_per_m2": 8.95, "asymmetry": 0.3, "Vzz_axis": "at 37° to its shortest bond (to Ag)", "isotope": "33S", "quadrupole_coupling_size_MHz": 15.0, "highest_NQR_line_MHz": 7.62}, "F": {"Vzz_1e21_V_per_m2": 5.94, "asymmetry": 0.82}}}, "ground_state": {"method": "r²SCAN", "program": "dft", "energy_above_hull_meV_per_atom": 46, "magnetic_order": "none"}, "notes_on_the_results": {"notes": ["By Löwdin's projections, S's p orbital along the axis of Vzz holds 1.52 electrons, and the two across it 1.69 each on average. These counts move charge from anions to cations, so they compare only between sites with like neighbours, and to about 0.03 electron. In our tests an imbalance of under 0.2 electron followed the gradient poorly.", "At Ag1, Ag2, Ag3, Ag4 and F, a coarser mesh of k-points may change the gradient by up to a quarter, or by 0.04 × 10²¹ V/m² where it is small.", "Where the asymmetry is near 1, Vzz's sign and axis say little."]}, "run_times": {"this_property": ["r²SCAN single point with electric field gradients, 2 runs (8 atoms): 30 s (1,344 k-points) and 62 s (2,800 k-points) on 16 vCPUs (AMD EPYC).", "r²SCAN single point (8 atoms, 660 k-points): 22 s on 16 vCPUs (AMD EPYC).", "Together these used 30 vCPU-minutes."]}}